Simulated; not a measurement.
{"formula": "VFeCo4Ga2", "space_group": "R-3m", "property": "relaxed structure and formation energy", "method": {"name": "r²SCAN", "program": "dft", "known_error": "On magnetic metals in our tests, it missed measured formation enthalpies by 0.08 eV per atom and volumes by 2% on average. Its competing phases and elements may have used any of our builds. Put on one zero, their energies agreed within 0.13 meV per atom in nine of ten, but about one magnetic run in fifty ended in another state."}, "notes": ["A learned potential took the relaxation's first steps, and DFT finished it. No distortion of lower symmetry was looked for, except any that an order of spins or orbitals brings, so the crystal may be unstable against one.", "The hull is built from a list of measured and predicted phases of these elements, in the same method. Most of those were relaxed by a learned potential and then loosely by DFT, which in a few left the potential's cell as it was.", "In our tests the cohesive energies of 22 transition metals missed by 0.4 eV per atom on average, and a compound carries its elements' errors in proportion.", "The states at the Fermi level are averaged over about 0.1 eV.", "A label such as Co1 counts that element's sites, in the structure's order.", "Our list of phases has no other structure of this formula, so none was compared.", "The relaxed crystal is itself among the listed phases, one from the Materials Project.", "r²SCAN puts the magnetic metals Cr, Fe and Co too low in energy beside many of their compounds, so one that has been made can seem unstable, most of all where that element is among its competing phases. In our tests, the formation energies of CoSb, Co₂P, Zr₂Co, HfCo₂, FeGe, FeSi and Cr₃Si lay about 0.1 to 0.2 eV per atom above measured ones, but those of Pt's alloys with Cr or Fe (CrPt₃, FePt, FePt₃ and Fe₃Pt) lay about as far below.", "r²SCAN can give a metal moments that are too large, or that the real one lacks, and can choose the wrong order."], "caution": "Some of these results are doubtful; see the notes after them.", "values": {"formation_energy_eV_per_atom": -0.278, "energy_above_hull_meV_per_atom": 7, "cohesive_energy_eV_per_atom": 4.52, "band_gap_eV": 0.0, "states_at_fermi_level_per_eV_per_atom": 0.25, "unenhanced_sommerfeld_coefficient_mJ_per_K2_per_mol_of_atoms": 0.59, "density_g_per_cm3": 8.58, "volume_Å3_per_atom": 11.66, "magnetic_order": "antiferromagnetic", "kind_of_order_is_decided_in_this_method": false, "net_moment_μB_per_formula_unit": 0.0, "dimensions_of_bonding": 3, "is_polar": false, "nearest_neighbours_Å": {"Co–Ga": 2.43, "V–Co": 2.45, "Fe–Co": 2.48}, "neighbours": {"V": "8 Co (2 at 2.45 and 6 at 2.46 Å) and 6 Ga at 2.86 Å", "Fe": "8 Co (6 at 2.48 and 2 at 2.51 Å) and 6 Ga at 2.85 Å", "Co1": "1 V at 2.45 Å, 4 Ga at 2.47 Å, 3 Fe at 2.48 Å and 6 Co (3 at 2.87 and 3 at 2.88 Å)", "Co2": "4 Ga (1 at 2.43 and 3 at 2.50 Å), 3 V at 2.46 Å, 1 Fe at 2.51 Å and 6 Co (3 at 2.81 and 3 at 2.87 Å)", "Ga": "8 Co (1 at 2.43, 4 at 2.47 and 3 at 2.50 Å), 3 Fe at 2.85 Å and 3 V at 2.86 Å"}, "lowest_mixture_of_other_formulas": [{"formula": "Co2FeGa", "space_group": "Fm-3m", "share_of_atoms": 0.5, "formation_energy_eV_per_atom": -0.252, "structure_is_from": "the Materials Project"}, {"formula": "Co2VGa", "space_group": "Fm-3m", "share_of_atoms": 0.5, "formation_energy_eV_per_atom": -0.318, "structure_is_from": "the Materials Project"}], "energy_above_that_mixture_meV_per_atom": 7}, "structure": {"cell": {"a": 4.047, "c": 19.727}, "sites": [["V", "3a", 0, 0, 0], ["Fe", "3b", 0, 0, 0.5], ["Co", "6c", 0, 0, 0.1242], ["Co", "6c", 0, 0, 0.3727], ["Ga", "6c", 0, 0, 0.2496]], "relaxed_in": "r²SCAN", "before_relaxation": {"source": "a calculated one from the Materials Project", "space_group": "R-3m", "cell": {"a": 4.066, "c": 19.862}, "sites": [["V", "3a", 0, 0, 0], ["Fe", "3b", 0, 0, 0.5], ["Co", "6c", 0, 0, 0.1244], ["Co", "6c", 0, 0, 0.3741], ["Ga", "6c", 0, 0, 0.2497]]}}, "notes_on_the_results": {"notes": ["The formation energy is relative to bcc V, ferromagnetic bcc Fe, ferromagnetic fcc Co (lower in r²SCAN than its usual form) and α-Ga.", "The magnetic order is undecided, since the lowest states are too close to rank with confidence.", "Its electrons could fill whole bands, but these overlap the next by at least 0.89 eV."]}, "run_times": {"relaxation_and_ground_state": ["r²SCAN single point, 10 runs: from 5 s (8 atoms, 108 k-points, spin-polarised) to 71 s (16 atoms, 432 k-points, spin-polarised) on 4 vCPUs, summing to 4.5 min.", "r²SCAN single point, 4 runs (spin-polarised, light settings): from 9 s (16 atoms, 250 k-points) to 40 s (32 atoms, 128 k-points) on 16 vCPUs (AMD EPYC), summing to 88 s.", "r²SCAN relaxation (8 atoms, 500 k-points, spin-polarised, 5 steps): 7 s on 16 vCPUs (AMD EPYC).", "r²SCAN relaxation (16 atoms, 256 k-points, spin-polarised, 6 steps): 53 s on 4 vCPUs (Intel Xeon 6975P-C).", "r²SCAN single point, 8 runs (8 atoms, 500 k-points, spin-polarised, light settings): 55 s to 6.6 min each on 4 vCPUs, summing to 27 min.", "r²SCAN single point, 4 runs (16 atoms, 256 k-points, spin-polarised, light settings): 88 s to 11 min each on 16 vCPUs (AMD EPYC), summing to 24 min.", "r²SCAN single point, 2 runs (16 atoms, 250 k-points, spin-polarised, light settings): 3.3 to 3.7 min each on 32 vCPUs (AMD EPYC).", "r²SCAN single point, with its SCF unconverged, 2 runs (16 atoms, 256 k-points, spin-polarised, light settings): 4.0 to 5.7 min each on 4 vCPUs (Intel Xeon 6975P-C).", "r²SCAN relaxation, with its SCF unconverged (16 atoms, 224 k-points, spin-polarised, 1 step): 6.8 min on 4 vCPUs (AMD EPYC 9R45).", "r²SCAN relaxation (16 atoms, 224 k-points, spin-polarised, 8 steps): 14 min on 16 vCPUs (AMD EPYC).", "r²SCAN single point with band energies (16 atoms, 432 k-points, bands at 111 k-points, spin-polarised): 27 s on 16 vCPUs (AMD EPYC).", "Together these used 18 vCPU-hours."]}}